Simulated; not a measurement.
{"formula": "CaMg5Pd2", "space_group": "Immm", "property": "plasma frequency and Fermi velocity", "method": {"name": "r²SCAN", "program": "The DFT code and BoltzTraP2 26.3.1", "known_error": "In our tests on 28 metals, its plasma frequencies missed the measured ones by 13% in the median and were mostly too high, most of all in the magnets Fe and FeSn, at 1.7 and 2.6 times the measured."}, "notes": ["BoltzTraP2 interpolated the bands from 1362 irreducible k-points. The sums over the Fermi surface are at 300 K, without spin–orbit coupling. The plasma frequency is Drude's, unscreened. All electrons are taken to have one mean free path λ, which isn't calculated. Correlations that make electrons heavier are left out."], "values": {"plasma_frequency_eV": 5.77, "rms_fermi_velocity_1e5_m_per_s": 7.58, "resistivity_times_mean_free_path_1e-16_ohm_m2": 12.2, "lowest_plasma_frequency_eV": 5.48, "highest_plasma_frequency_eV": 5.91, "resistivity_times_mean_free_path_along_best_axis_1e-16_ohm_m2": 11.7, "resistivity_times_mean_free_path_along_worst_axis_1e-16_ohm_m2": 13.3}, "structure": {"cell": {"a": 4.265, "b": 8.214, "c": 10.001}, "sites": [["Ca", "2a", 0, 0, 0], ["Mg", "2d", 0.5, 0, 0.5], ["Mg", "8l", 0, 0.1837, 0.3355], ["Pd", "4j", 0.5, 0, 0.2385]], "relaxed_in": "r²SCAN", "starting_structure": "a calculated one from the Alexandria database"}, "ground_state": {"method": "r²SCAN", "program": "dft", "energy_above_hull_meV_per_atom": 40, "magnetic_order": "none"}, "notes_on_the_results": {"notes": ["The plasma frequency is 5.91 eV along b, 5.90 along a and 5.48 along c, with a root mean square of 5.77. On their own k-mesh, these sums have 0.48 states per eV and atom at the Fermi level.", "The resistivity times λ is 11.7 × 10⁻¹⁶ Ω m² along a, 11.7 along b and 13.3 along c, with a harmonic mean of 12.2."]}, "run_times": {"this_property": ["r²SCAN single point with band energies (8 atoms, 288 k-points, bands at 78 k-points): 17 s on 4 vCPUs (AMD EPYC).", "r²SCAN single point with band energies, 6 runs (8 atoms, 288 k-points): from 9 s (bands at 320 k-points) to 23 s (bands at 1,362 k-points) on 16 vCPUs (AMD EPYC), summing to 80 s.", "BoltzTraP2, band interpolation and Boltzmann transport, 4 runs (8 atoms, 5 bands): from 13 s (192 irreducible k-points) to 25 s (1,362 irreducible k-points) on 4 vCPUs (Intel Xeon), summing to 74 s.", "Together these used 27 vCPU-minutes."]}}